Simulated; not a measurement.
{"formula": "RbAgPuSeS2", "space_group": "P2_1/m", "property": "orbital make-up of the electronic states", "method": {"name": "r²SCAN+rVV10, with Löwdin's projections of the states", "program": "our DFT code", "known_error": "In our tests on 61 crystals, our DFT code and VASP agreed within 0.05 eV on a centre and 1 point on a share nine times in ten, but another choice of orbitals often changes a share by 10 to 60% of itself, and typically moves a centre by 0.1 eV, or by 0.3 for an early metal's d and 0.7 for a metal's p."}, "notes": ["Our DFT code projects the states on free atoms' orbitals, made orthogonal by Löwdin's method, and our own script averages over energy, so counts and shares are approximate.", "A shell's centre is the mean energy of the middle 80% of its filled states, over all its element's atoms, and its marks are the means around their 10% and 90% points. Its count includes its share of the bonds, so a formally empty shell has one too.", "Energies are from the Fermi level, and states are counted down to −12 eV, or −17 for Rb 4p, Pu 6d, Se 4p and S 3p. A shell may have gaps between its marks, so its centre is a mean and needn't be a level. Weight in a distant band can pull a mark far out, and the centre too.", "In reality the 5f states of Pu are much changed by spin–orbit coupling and by correlation, which are left out, so their figures are only a rough guide.", "Densities of states are of both spins, and are converged to about 5%, except beside narrow peaks and in dips. Those at the Fermi level are averaged over about 0.1 eV, so beside a steep edge they take in its tail.", "The empty d shell of Rb isn't projected on, though those of Ca, Sr and Ba are. So the other atoms' figures take in part of that weight, and can read up to about a fifth higher than they would beside one of those three.", "The rest of the states lies in shells that aren't named, such as most elements' outer s, or in no orbital, as between the atoms. Most metals' empty p shells aren't projected on, so their neighbours' counts and shares take in part of that weight.", "The d shell of Pu is wide enough to take in part of the neighbours' states, so its weight in the filled states and at the Fermi level can be too high.", "These states are calculated without spin–orbit coupling, which would split Rb 4p and Se 4p.", "The remaining notes are on the crystal's structure and ground state.", "A partly filled 5f shell has several states in r²SCAN, and a calculation can end in one that is up to 0.1 eV per atom above the lowest, with another gap and another ranking of the magnetic orders.", "r²SCAN puts the filled 5f levels of plutonium too high and the empty ones too low, which can close a gap, and then makes its magnetic order unreliable.", "r²SCAN+rVV10 can give a metal moments that are too large, or that the real one lacks, and can choose the wrong order."], "caution": "The crystal's structure or ground state is in some doubt; see the notes after the results.", "values": {"filled_shells": {"Rb 4p": {"electrons_per_atom": 6.0, "centre_eV": -10.87, "lower_mark_eV": -11.1, "upper_mark_eV": -10.8}, "Ag 4d": {"electrons_per_atom": 9.8, "centre_eV": -3.99, "lower_mark_eV": -4.9, "upper_mark_eV": -1.9}, "Pu 6d": {"electrons_per_atom": 2.4, "centre_eV": null, "lower_mark_eV": null, "upper_mark_eV": -1.7}, "Pu 5f": {"electrons_per_atom": 5.0, "centre_eV": -1.7, "lower_mark_eV": -2.7, "upper_mark_eV": -0.8}, "Se 4p": {"electrons_per_atom": 4.7, "centre_eV": -2.22, "lower_mark_eV": -4.6, "upper_mark_eV": -0.6}, "S 3p": {"electrons_per_atom": 4.6, "centre_eV": -2.64, "lower_mark_eV": -4.1, "upper_mark_eV": -1.3}}, "states_at_the_fermi_level_per_eV_per_atom": 0.33, "mean_states_per_eV_per_atom_in_ranges_from_the_fermi_level": {"−1.5 to 0 eV": 0.65, "−0.3 to 0 eV": 0.15, "0 to 0.3 eV": 0.71, "0 to 1.5 eV": 0.38}, "shares_at_the_fermi_level_percent": {"Pu 5f": 76, "Se 4p": 13, "Ag 4d": 3, "S 3p": 3, "Pu 6d": 3, "the rest": 2}, "states_at_the_fermi_level_per_eV_per_atom_of_its_element": {"Ag 4d": 0.067, "Pu 6d": 0.05, "Pu 5f": 1.49, "Se 4p": 0.25, "S 3p": 0.031}}, "structure": {"cell": {"a": 8.591, "b": 4.132, "c": 9.699, "beta": 107.7}, "sites": [["Rb", "2e", 0.2126, 0.25, 0.2458], ["Ag", "2e", 0.0763, 0.25, 0.5972], ["Pu", "2e", 0.6773, 0.25, 0.1506], ["Se", "2e", 0.7478, 0.25, 0.4518], ["S", "2e", 0.1252, 0.25, 0.8678], ["S", "2e", 0.5371, 0.25, 0.859]], "relaxed_in": "r²SCAN+rVV10", "starting_structure": "a calculated one from the Open Quantum Materials Database"}, "ground_state": {"method": "r²SCAN+rVV10", "program": "our DFT code", "energy_above_hull_meV_per_atom": 18, "magnetic_order": "ferromagnetic", "kind_of_order_is_decided_in_this_method": false}, "notes_on_the_results": {"notes": ["Part of Pu 6d lies far down, among the s bands, which pull its lower mark down to −12.6 eV, and can pull its centre too, which comes out at −4.82 eV, so neither is given as a value.", "Within 1.5 eV of the Fermi level the density of states, per eV and atom and averaged over about 0.1 eV, is highest (1.08) at −0.95 eV. Within 1.5 eV of the Fermi level it is lowest (0.043) at +1.25 eV.", "The remaining notes are on the crystal's structure and ground state.", "The ground state's moments on plutonium are the spins alone, without the orbital moments that spin–orbit coupling brings. The real moments on plutonium, and their order, may be quite different, or they may vanish.", "The magnetic order is undecided, since the lowest states are too close to rank with confidence.", "Spin–orbit coupling takes the ground state's density of states at the Fermi level from 0.33 to 0.20 per eV per atom."]}, "run_times": {"this_property": ["Our DFT code, r²SCAN+rVV10 single point with density of states (12 atoms, 180 k-points, 896-point k-mesh for the density of states, spin-polarised): 3.9 min on 16 vCPUs (Intel Xeon)."]}}